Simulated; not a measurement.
{"material": "amorphous Ho₀.₉Ga₀.₁O₁.₅ on GaN", "family": "amorphous insulators on GaN and silicon carbide", "design": {"channel": "GaN", "host": "Ho", "guest": "Ga", "share": 0.1, "nitrogen": 0}, "what": "one periodic stack of amorphous Ho₀.₉Ga₀.₁O₁.₅ and GaN(0001), with two interfaces", "formula": "Ga124Ho38H18N120O72", "method": "Quenched from the melt with the learned potential PET-MAD, and partly relaxed in r²SCAN (our DFT code) with the channel's inner planes held. The barriers use this stack's line-up, HSE06 edges for the channel, and dielectric-dependent PBE0 edges for the vibrating glass. The channel is two mirrored halves, whose backs are capped with hydrogen and face each other across a gap.", "check_against_measurements": {"summary": "Barriers for holes were compared with 18 photoemission values from three groups, mostly of simple oxides on GaN. A change of insulator within one group's values was 0.63 eV off, against 1.03 eV for predicting no change, but among the metal oxides alone it was hardly better than predicting no change. Barriers for electrons failed the same check (1.6 eV off, no better than no change), and oxynitrides, the interface's own dipole and the other properties are unchecked.", "properties": {"barrier for holes": {"bar": "missed, with an error in a change of 0.63 eV, where 0.5 was allowed and predicting no change gives 1.03", "least_change_taken_as_resolved": "0.65 eV"}}, "failed": {"barrier for electrons": "an error in a change of 1.63 eV, against a bar of 0.50 and 1.60 for predicting no change"}}, "known_limit": "Against 12 measured cases on GaN and SiC, ten of this method's conduction edges were within about 0.8 eV, as often high as low. MgO's was about 3 eV too low, and that of an oxide of Al and Ti 1.5 eV too high. So a change in the barrier for electrons between insulators was no better than predicting none. Where our DFT code holds a lanthanide's 4f shell in the core, it uses pslibrary's PAW files with an added f projector. That projector was set by agreement with VASP, so a repeat in VASP isn't wholly independent.", "caveats": ["The learned potential treated Ho as Y. DFT has Ho with its 4f shell in the core, so the edges leave out any 4f levels.", "By our own rule, a cell is partly crystallised if its cations' strongest Bragg peak is over half a perfect crystal's. Glassy ones have 0.15 to 0.4 of it, and some lie between.", "The hybrid's gaps of these glasses can miss those of real films by about 2 eV either way. Silica's is 9.9 eV against a measured 8.9 (Afanas'ev and Stesmans, 2000), and MgO's barriers on GaN are 2.3 eV for holes and 0.1 for electrons, against a measured 1.2 and 2.8 (Supardan and colleagues, 2019)."], "quench_ps": 13.8, "partly_crystallised": false, "strongest_bragg_peak_of_the_cations": 0.442, "barriers_ev": {"electrons": 1.379, "holes": 0.982}, "r2scan_gap_at_one_k_point_ev": 1.969, "largest_force_left_ev_angstrom": 0.094, "structure_from_learned_potential": {"lattice_angstrom": [[9.567, 5.524, 0.0], [-9.567, 5.524, 0.0], [0.0, 0.0, 46.191]], "sites_fractional": [["Ga", 0.0046, 0.5046, 0.6101], ["Ga", 0.1732, 0.8486, 0.609], ["Ga", 0.9893, 0.9934, 0.6078], ["Ga", 0.1728, 0.3347, 0.6056], ["Ga", 0.334, 0.6675, 0.5999], ["Ga", 0.3344, 0.1731, 0.6091], ["Ga", 0.5126, 0.5103, 0.6087], ["Ga", 0.6727, 0.8378, 0.6001], ["Ga", 0.5083, 0.008, 0.6081], ["Ga", 0.6615, 0.3318, 0.6072], ["Ga", 0.845, 0.6664, 0.6068], ["Ga", 0.8423, 0.1807, 0.6094], ["N", 0.1694, 0.6749, 0.5951], ["N", 0.3421, 0.0087, 0.5942], ["N", 0.1617, 0.161, 0.5938], ["N", 0.3428, 0.5057, 0.5928], ["N", 0.5027, 0.8355, 0.5935], ["N", 0.4983, 0.3394, 0.5933], ["N", 0.6784, 0.6737, 0.593], ["N", 0.8327, 0.0099, 0.5928], ["N", 0.6732, 0.1706, 0.5932], ["N", 0.8359, 0.4958, 0.5935], ["N", 0.0042, 0.8361, 0.5927], ["N", 0.0083, 0.3423, 0.5938], ["Ga", 0.1639, 0.6674, 0.5511], ["Ga", 0.3343, 0.0016, 0.5519], ["Ga", 0.1664, 0.1649, 0.5516], ["Ga", 0.3347, 0.4988, 0.5502], ["Ga", 0.5006, 0.8355, 0.5497], ["Ga", 0.4993, 0.3333, 0.5515], ["Ga", 0.668, 0.6653, 0.5504], ["Ga", 0.836, 0.0041, 0.5504], ["Ga", 0.6683, 0.1677, 0.5515], ["Ga", 0.8334, 0.4984, 0.5515], ["Ga", 0.0005, 0.8339, 0.5511], ["Ga", 0.0005, 0.3347, 0.5516], ["N", 0.0, 0.5, 0.5373], ["N", 0.1667, 0.8333, 0.5373], ["N", 0.0, 0.0, 0.5373], ["N", 0.1667, 0.3333, 0.5373], ["N", 0.3333, 0.6667, 0.5373], ["N", 0.3333, 0.1667, 0.5373], ["N", 0.5, 0.5, 0.5373], ["N", 0.6667, 0.8333, 0.5373], ["N", 0.5, 0.0, 0.5373], ["N", 0.6667, 0.3333, 0.5373], ["N", 0.8333, 0.6667, 0.5373], ["N", 0.8333, 0.1667, 0.5373], ["Ga", 0.0, 0.5, 0.495], ["Ga", 0.1667, 0.8333, 0.495], ["Ga", 0.0, 0.0, 0.495], ["Ga", 0.1667, 0.3333, 0.495], ["Ga", 0.3333, 0.6667, 0.495], ["Ga", 0.3333, 0.1667, 0.495], ["Ga", 0.5, 0.5, 0.495], ["Ga", 0.6667, 0.8333, 0.495], ["Ga", 0.5, 0.0, 0.495], ["Ga", 0.6667, 0.3333, 0.495], ["Ga", 0.8333, 0.6667, 0.495], ["Ga", 0.8333, 0.1667, 0.495], ["N", 0.1667, 0.6667, 0.4811], ["N", 0.3333, 1.0, 0.4811], ["N", 0.1667, 0.1667, 0.4811], ["N", 0.3333, 0.5, 0.4811], ["N", 0.5, 0.8333, 0.4811], ["N", 0.5, 0.3333, 0.4811], ["N", 0.6667, 0.6667, 0.4811], ["N", 0.8333, 1.0, 0.4811], ["N", 0.6667, 0.1667, 0.4811], ["N", 0.8333, 0.5, 0.4811], ["N", 0.0, 0.8333, 0.4811], ["N", 1.0, 0.3333, 0.4811], ["Ga", 0.1667, 0.6667, 0.4387], ["Ga", 0.3333, 1.0, 0.4387], ["Ga", 0.1667, 0.1667, 0.4387], ["Ga", 0.3333, 0.5, 0.4387], ["Ga", 0.5, 0.8333, 0.4387], ["Ga", 0.5, 0.3333, 0.4387], ["Ga", 0.6667, 0.6667, 0.4387], ["Ga", 0.8333, 1.0, 0.4387], ["Ga", 0.6667, 0.1667, 0.4387], ["Ga", 0.8333, 0.5, 0.4387], ["Ga", 0.0, 0.8333, 0.4387], ["Ga", 1.0, 0.3333, 0.4387], ["N", 0.0, 0.5, 0.4249], ["N", 0.1667, 0.8333, 0.4249], ["N", 0.0, 0.0, 0.4249], ["N", 0.1667, 0.3333, 0.4249], ["N", 0.3333, 0.6667, 0.4249], ["N", 0.3333, 0.1667, 0.4249], ["N", 0.5, 0.5, 0.4249], ["N", 0.6667, 0.8333, 0.4249], ["N", 0.5, 0.0, 0.4249], ["N", 0.6667, 0.3333, 0.4249], ["N", 0.8333, 0.6667, 0.4249], ["N", 0.8333, 0.1667, 0.4249], ["Ga", 0.0, 0.5, 0.3825], ["Ga", 0.1667, 0.8333, 0.3825], ["Ga", 0.0, 0.0, 0.3825], ["Ga", 0.1667, 0.3333, 0.3825], ["Ga", 0.3333, 0.6667, 0.3825], ["Ga", 0.3333, 0.1667, 0.3825], ["Ga", 0.5, 0.5, 0.3825], ["Ga", 0.6667, 0.8333, 0.3825], ["Ga", 0.5, 0.0, 0.3825], ["Ga", 0.6667, 0.3333, 0.3825], ["Ga", 0.8333, 0.6667, 0.3825], ["Ga", 0.8333, 0.1667, 0.3825], ["N", 0.1667, 0.6667, 0.3687], ["N", 0.3333, 1.0, 0.3687], ["N", 0.1667, 0.1667, 0.3687], ["N", 0.3333, 0.5, 0.3687], ["N", 0.5, 0.8333, 0.3687], ["N", 0.5, 0.3333, 0.3687], ["N", 0.6667, 0.6667, 0.3687], ["N", 0.8333, 1.0, 0.3687], ["N", 0.6667, 0.1667, 0.3687], ["N", 0.8333, 0.5, 0.3687], ["N", 0.0, 0.8333, 0.3687], ["N", 1.0, 0.3333, 0.3687], ["H", 0.3333, 1.0, 0.3466], ["H", 0.1667, 0.1667, 0.3466], ["H", 0.3333, 0.5, 0.3466], ["H", 0.5, 0.8333, 0.3466], ["H", 0.6667, 0.6667, 0.3466], ["H", 0.6667, 0.1667, 0.3466], ["H", 0.8333, 0.5, 0.3466], ["H", 0.0, 0.8333, 0.3466], ["H", 1.0, 0.3333, 0.3466], ["Ga", 0.9984, 0.4891, 0.0022], ["Ga", 0.1715, 0.8396, 0.0017], ["Ga", 0.9964, 0.9937, 0.0009], ["Ga", 0.1605, 0.3272, 0.9996], ["Ga", 0.3276, 0.6641, 0.9954], ["Ga", 0.3307, 0.1629, 0.0015], ["Ga", 0.5018, 0.4997, 0.0], ["Ga", 0.6647, 0.8302, 0.9994], ["Ga", 0.4999, 0.9954, 0.9989], ["Ga", 0.6609, 0.3273, 0.0002], ["Ga", 0.8479, 0.6618, 0.0005], ["Ga", 0.8271, 0.163, 0.0016], ["N", 0.1642, 0.6644, 0.013], ["N", 0.3386, 0.0014, 0.015], ["N", 0.1633, 0.1627, 0.0141], ["N", 0.3313, 0.499, 0.0117], ["N", 0.4956, 0.8258, 0.0126], ["N", 0.4974, 0.3325, 0.0142], ["N", 0.6742, 0.6652, 0.0121], ["N", 0.8296, 0.9957, 0.014], ["N", 0.6607, 0.1621, 0.0148], ["N", 0.8311, 0.4902, 0.0145], ["N", 0.002, 0.8318, 0.0153], ["N", 0.9978, 0.3248, 0.0155], ["Ga", 0.1673, 0.6667, 0.0557], ["Ga", 0.3349, 0.0005, 0.0567], ["Ga", 0.1662, 0.1663, 0.0562], ["Ga", 0.3329, 0.5006, 0.0551], ["Ga", 0.4988, 0.832, 0.0553], ["Ga", 0.5, 0.3335, 0.0563], ["Ga", 0.6682, 0.667, 0.0555], ["Ga", 0.8328, 0.9994, 0.0562], ["Ga", 0.6654, 0.1658, 0.0564], ["Ga", 0.8327, 0.4984, 0.0565], ["Ga", 0.0003, 0.8332, 0.0569], ["Ga", 0.0, 0.332, 0.057], ["N", 0.0, 0.5, 0.0701], ["N", 0.1667, 0.8333, 0.0701], ["N", 0.0, 0.0, 0.0701], ["N", 0.1667, 0.3333, 0.0701], ["N", 0.3333, 0.6667, 0.0701], ["N", 0.3333, 0.1667, 0.0701], ["N", 0.5, 0.5, 0.0701], ["N", 0.6667, 0.8333, 0.0701], ["N", 0.5, 0.0, 0.0701], ["N", 0.6667, 0.3333, 0.0701], ["N", 0.8333, 0.6667, 0.0701], ["N", 0.8333, 0.1667, 0.0701], ["Ga", 0.0, 0.5, 0.1125], ["Ga", 0.1667, 0.8333, 0.1125], ["Ga", 0.0, 0.0, 0.1125], ["Ga", 0.1667, 0.3333, 0.1125], ["Ga", 0.3333, 0.6667, 0.1125], ["Ga", 0.3333, 0.1667, 0.1125], ["Ga", 0.5, 0.5, 0.1125], ["Ga", 0.6667, 0.8333, 0.1125], ["Ga", 0.5, 0.0, 0.1125], ["Ga", 0.6667, 0.3333, 0.1125], ["Ga", 0.8333, 0.6667, 0.1125], ["Ga", 0.8333, 0.1667, 0.1125], ["N", 0.1667, 0.6667, 0.1263], ["N", 0.3333, 1.0, 0.1263], ["N", 0.1667, 0.1667, 0.1263], ["N", 0.3333, 0.5, 0.1263], ["N", 0.5, 0.8333, 0.1263], ["N", 0.5, 0.3333, 0.1263], ["N", 0.6667, 0.6667, 0.1263], ["N", 0.8333, 1.0, 0.1263], ["N", 0.6667, 0.1667, 0.1263], ["N", 0.8333, 0.5, 0.1263], ["N", 0.0, 0.8333, 0.1263], ["N", 1.0, 0.3333, 0.1263], ["Ga", 0.1667, 0.6667, 0.1687], ["Ga", 0.3333, 1.0, 0.1687], ["Ga", 0.1667, 0.1667, 0.1687], ["Ga", 0.3333, 0.5, 0.1687], ["Ga", 0.5, 0.8333, 0.1687], ["Ga", 0.5, 0.3333, 0.1687], ["Ga", 0.6667, 0.6667, 0.1687], ["Ga", 0.8333, 1.0, 0.1687], ["Ga", 0.6667, 0.1667, 0.1687], ["Ga", 0.8333, 0.5, 0.1687], ["Ga", 0.0, 0.8333, 0.1687], ["Ga", 1.0, 0.3333, 0.1687], ["N", 0.0, 0.5, 0.1825], ["N", 0.1667, 0.8333, 0.1825], ["N", 0.0, 0.0, 0.1825], ["N", 0.1667, 0.3333, 0.1825], ["N", 0.3333, 0.6667, 0.1825], ["N", 0.3333, 0.1667, 0.1825], ["N", 0.5, 0.5, 0.1825], ["N", 0.6667, 0.8333, 0.1825], ["N", 0.5, 0.0, 0.1825], ["N", 0.6667, 0.3333, 0.1825], ["N", 0.8333, 0.6667, 0.1825], ["N", 0.8333, 0.1667, 0.1825], ["Ga", 0.0, 0.5, 0.2249], ["Ga", 0.1667, 0.8333, 0.2249], ["Ga", 0.0, 0.0, 0.2249], ["Ga", 0.1667, 0.3333, 0.2249], ["Ga", 0.3333, 0.6667, 0.2249], ["Ga", 0.3333, 0.1667, 0.2249], ["Ga", 0.5, 0.5, 0.2249], ["Ga", 0.6667, 0.8333, 0.2249], ["Ga", 0.5, 0.0, 0.2249], ["Ga", 0.6667, 0.3333, 0.2249], ["Ga", 0.8333, 0.6667, 0.2249], ["Ga", 0.8333, 0.1667, 0.2249], ["N", 0.1667, 0.6667, 0.2388], ["N", 0.3333, 1.0, 0.2388], ["N", 0.1667, 0.1667, 0.2388], ["N", 0.3333, 0.5, 0.2388], ["N", 0.5, 0.8333, 0.2388], ["N", 0.5, 0.3333, 0.2388], ["N", 0.6667, 0.6667, 0.2388], ["N", 0.8333, 1.0, 0.2388], ["N", 0.6667, 0.1667, 0.2388], ["N", 0.8333, 0.5, 0.2388], ["N", 0.0, 0.8333, 0.2388], ["N", 1.0, 0.3333, 0.2388], ["H", 0.3333, 1.0, 0.2608], ["H", 0.1667, 0.1667, 0.2608], ["H", 0.3333, 0.5, 0.2608], ["H", 0.5, 0.8333, 0.2608], ["H", 0.6667, 0.6667, 0.2608], ["H", 0.6667, 0.1667, 0.2608], ["H", 0.8333, 0.5, 0.2608], ["H", 0.0, 0.8333, 0.2608], ["H", 1.0, 0.3333, 0.2608], ["Ho", 0.5046, 0.7638, 0.7171], ["O", 0.8691, 0.2089, 0.6494], ["O", 0.9806, 0.9724, 0.9614], ["O", 0.1764, 0.8814, 0.6478], ["O", 0.1182, 0.1776, 0.8363], ["Ho", 0.2827, 0.1784, 0.7382], ["Ho", 0.2917, 0.1617, 0.8582], ["O", 0.0049, 0.4635, 0.9626], ["O", 0.115, 0.5002, 0.7707], ["O", 0.7348, 0.1048, 0.8581], ["O", 0.6892, 0.9129, 0.9031], ["O", 0.3187, 0.8695, 0.7818], ["Ho", 0.6484, 0.1439, 0.7423], ["O", 0.3243, 0.1633, 0.9613], ["O", 0.4123, 0.7239, 0.883], ["Ho", 0.4922, 0.8285, 0.9277], ["Ho", 0.7011, 0.0319, 0.6741], ["O", 0.8254, 0.5773, 0.8481], ["O", 0.445, 0.8987, 0.8348], ["O", 0.6019, 0.5228, 0.7927], ["O", 0.9967, 0.0017, 0.9005], ["O", 0.5512, 0.5512, 0.6473], ["Ho", 0.8482, 0.0257, 0.9359], ["Ho", 0.623, 0.4552, 0.7362], ["O", 0.9367, 0.2291, 0.9125], ["Ho", 0.4558, 0.1156, 0.6769], ["O", 0.0232, 0.5145, 0.6508], ["Ho", 0.9747, 0.4934, 0.8595], ["O", 0.3055, 0.6716, 0.9551], ["O", 0.9121, 0.6665, 0.7683], ["O", 0.408, 0.6487, 0.7595], ["Ho", 0.288, 0.5091, 0.8639], ["Ho", 0.0593, 0.3433, 0.8067], ["Ho", 0.3843, 0.3934, 0.6736], ["O", 0.1585, 0.2509, 0.7756], ["Ho", 0.3401, 0.3455, 0.937], ["O", 0.1538, 0.3157, 0.9592], ["Ho", 0.9325, 0.8108, 0.8718], ["O", 0.1089, 0.8041, 0.9031], ["O", 0.059, 0.3581, 0.8558], ["Ga", 0.5713, 0.656, 0.7747], ["O", 0.53, 0.9986, 0.6468], ["Ga", 0.0952, 0.3885, 0.9277], ["O", 0.4526, 0.1294, 0.7542], ["O", 0.4252, 0.4061, 0.8545], ["Ga", 0.6056, 0.1415, 0.8731], ["O", 0.4846, 0.3143, 0.7026], ["O", 0.2609, 0.029, 0.7027], ["Ho", 0.9706, 0.5273, 0.7427], ["Ga", 0.7182, 0.957, 0.7799], ["Ho", 0.3755, 0.3655, 0.802], ["O", 0.1645, 0.2352, 0.702], ["Ho", 0.0866, 0.023, 0.8027], ["O", 0.6244, 0.3003, 0.6455], ["Ho", 0.0984, 0.6709, 0.9415], ["O", 0.3232, 0.1807, 0.6489], ["O", 0.8411, 0.9126, 0.8485], ["O", 0.4974, 0.9871, 0.9589], ["O", 0.8653, 0.6429, 0.6452], ["O", 0.6712, 0.2977, 0.8989], ["Ho", 0.7972, 0.5118, 0.8003], ["O", 0.2457, 0.4151, 0.9061], ["Ho", 0.6242, 0.8737, 0.8563], ["Ho", 0.0867, 0.3759, 0.6768], ["Ho", 0.2795, 0.8973, 0.7377], ["O", 0.9062, 0.4111, 0.8159], ["Ho", 0.8237, 0.3324, 0.9356], ["O", 0.5171, 0.5073, 0.9592], ["Ho", 0.7981, 0.3921, 0.6741], ["O", 0.8804, 0.9504, 0.7813], ["O", 0.6726, 0.1922, 0.6956], ["O", 0.4621, 0.9338, 0.71], ["Ho", 0.6285, 0.4466, 0.8711], ["O", 0.3131, 0.5289, 0.6987], ["O", 0.1849, 0.8684, 0.9625], ["O", 0.1286, 0.9728, 0.7572], ["O", 0.6622, 0.6809, 0.7385], ["O", 0.6881, 0.9567, 0.7395], ["O", 0.8828, 0.6501, 0.9607], ["Ho", 0.7589, 0.7159, 0.6731], ["O", 0.0252, 0.4995, 0.908], ["Ho", 0.9062, 0.8323, 0.7446], ["O", 0.9235, 0.9497, 0.6452], ["Ho", 0.2368, 0.4412, 0.743], ["O", 0.722, 0.634, 0.8975], ["Ho", 0.2821, 0.8367, 0.8683], ["O", 0.4096, 0.3992, 0.7528], ["O", 0.663, 0.8253, 0.9587], ["Ho", 0.7147, 0.6662, 0.9422], ["O", 0.2884, 0.494, 0.8152], ["O", 0.468, 0.0002, 0.8973], ["O", 0.2088, 0.3519, 0.6437], ["O", 0.6397, 0.8169, 0.6798], ["O", 0.323, 0.1522, 0.8082], ["Ho", 0.9461, 0.1326, 0.8692], ["Ho", 0.1137, 0.0442, 0.6734], ["O", 0.148, 0.9299, 0.8473], ["Ho", 0.4851, 0.1448, 0.9344], ["O", 0.3314, 0.1789, 0.9061], ["Ho", 0.3311, 0.7078, 0.8018], ["O", 0.8065, 0.162, 0.9625], ["O", 0.6467, 0.3159, 0.9601], ["O", 0.6739, 0.0924, 0.7883], ["O", 0.5892, 0.792, 0.8015], ["O", 0.9594, 0.8469, 0.6971], ["O", 0.1328, 0.6988, 0.7175], ["O", 0.8021, 0.554, 0.7025], ["Ho", 0.1423, 0.9909, 0.9319], ["O", 0.9538, 0.3814, 0.7093], ["Ho", 0.0518, 0.715, 0.6767], ["Ho", 0.4674, 0.0655, 0.8037], ["O", 0.1814, 0.6434, 0.8444], ["O", 0.7443, 0.3753, 0.7581], ["O", 0.5221, 0.2076, 0.848]]}, "structure_after_r2scan": {"lattice_angstrom": [[9.567, 5.524, 0.0], [-9.567, 5.524, 0.0], [0.0, 0.0, 46.191]], "sites_fractional": [["Ga", 0.0014, 0.5036, 0.609], ["Ga", 0.1687, 0.8461, 0.6096], ["Ga", 0.9912, 0.0013, 0.6099], ["Ga", 0.17, 0.3357, 0.6093], ["Ga", 0.3326, 0.6671, 0.5998], ["Ga", 0.3321, 0.1687, 0.61], ["Ga", 0.5083, 0.5053, 0.6102], ["Ga", 0.669, 0.8348, 0.5998], ["Ga", 0.5084, 0.0047, 0.6086], ["Ga", 0.6585, 0.3278, 0.6088], ["Ga", 0.8404, 0.6688, 0.6075], ["Ga", 0.8378, 0.1795, 0.6065], ["N", 0.1675, 0.6743, 0.5946], ["N", 0.3402, 0.0055, 0.5949], ["N", 0.1635, 0.1661, 0.595], ["N", 0.34, 0.5034, 0.5939], ["N", 0.5005, 0.8339, 0.5925], ["N", 0.4964, 0.3359, 0.5943], ["N", 0.6718, 0.6691, 0.5935], ["N", 0.8308, 0.0063, 0.5927], ["N", 0.6675, 0.1688, 0.5923], ["N", 0.8319, 0.4966, 0.5944], ["N", 0.0012, 0.8399, 0.5936], ["N", 0.0094, 0.3431, 0.5935], ["Ga", 0.1638, 0.6677, 0.5511], ["Ga", 0.3343, 0.0015, 0.5524], ["Ga", 0.1665, 0.1662, 0.5525], ["Ga", 0.3342, 0.4976, 0.5511], ["Ga", 0.5003, 0.8355, 0.5496], ["Ga", 0.4992, 0.3327, 0.5522], ["Ga", 0.6672, 0.6644, 0.5508], ["Ga", 0.8358, 0.0031, 0.5505], ["Ga", 0.6667, 0.1675, 0.5512], ["Ga", 0.8324, 0.4982, 0.5521], ["Ga", 0.0003, 0.8348, 0.5519], ["Ga", 0.002, 0.3352, 0.5516], ["N", 0.0, 0.5, 0.5373], ["N", 0.1667, 0.8333, 0.5373], ["N", 0.0, 0.0, 0.5373], ["N", 0.1667, 0.3333, 0.5373], ["N", 0.3333, 0.6667, 0.5373], ["N", 0.3333, 0.1667, 0.5373], ["N", 0.5, 0.5, 0.5373], ["N", 0.6667, 0.8333, 0.5373], ["N", 0.5, 0.0, 0.5373], ["N", 0.6667, 0.3333, 0.5373], ["N", 0.8333, 0.6667, 0.5373], ["N", 0.8333, 0.1667, 0.5373], ["Ga", 0.0, 0.5, 0.495], ["Ga", 0.1667, 0.8333, 0.495], ["Ga", 0.0, 0.0, 0.495], ["Ga", 0.1667, 0.3333, 0.495], ["Ga", 0.3333, 0.6667, 0.495], ["Ga", 0.3333, 0.1667, 0.495], ["Ga", 0.5, 0.5, 0.495], ["Ga", 0.6667, 0.8333, 0.495], ["Ga", 0.5, 0.0, 0.495], ["Ga", 0.6667, 0.3333, 0.495], ["Ga", 0.8333, 0.6667, 0.495], ["Ga", 0.8333, 0.1667, 0.495], ["N", 0.1667, 0.6667, 0.4811], ["N", 0.3333, 1.0, 0.4811], ["N", 0.1667, 0.1667, 0.4811], ["N", 0.3333, 0.5, 0.4811], ["N", 0.5, 0.8333, 0.4811], ["N", 0.5, 0.3333, 0.4811], ["N", 0.6667, 0.6667, 0.4811], ["N", 0.8333, 1.0, 0.4811], ["N", 0.6667, 0.1667, 0.4811], ["N", 0.8333, 0.5, 0.4811], ["N", 0.0, 0.8333, 0.4811], ["N", 1.0, 0.3333, 0.4811], ["Ga", 0.1667, 0.6667, 0.4387], ["Ga", 0.3333, 1.0, 0.4387], ["Ga", 0.1667, 0.1667, 0.4387], ["Ga", 0.3333, 0.5, 0.4387], ["Ga", 0.5, 0.8333, 0.4387], ["Ga", 0.5, 0.3333, 0.4387], ["Ga", 0.6667, 0.6667, 0.4387], ["Ga", 0.8333, 1.0, 0.4387], ["Ga", 0.6667, 0.1667, 0.4387], ["Ga", 0.8333, 0.5, 0.4387], ["Ga", 0.0, 0.8333, 0.4387], ["Ga", 1.0, 0.3333, 0.4387], ["N", 0.0, 0.5, 0.4249], ["N", 0.1667, 0.8333, 0.4249], ["N", 0.0, 0.0, 0.4249], ["N", 0.1667, 0.3333, 0.4249], ["N", 0.3333, 0.6667, 0.4249], ["N", 0.3333, 0.1667, 0.4249], ["N", 0.5, 0.5, 0.4249], ["N", 0.6667, 0.8333, 0.4249], ["N", 0.5, 0.0, 0.4249], ["N", 0.6667, 0.3333, 0.4249], ["N", 0.8333, 0.6667, 0.4249], ["N", 0.8333, 0.1667, 0.4249], ["Ga", 0.0, 0.5, 0.3825], ["Ga", 0.1667, 0.8333, 0.3825], ["Ga", 0.0, 0.0, 0.3825], ["Ga", 0.1667, 0.3333, 0.3825], ["Ga", 0.3333, 0.6667, 0.3825], ["Ga", 0.3333, 0.1667, 0.3825], ["Ga", 0.5, 0.5, 0.3825], ["Ga", 0.6667, 0.8333, 0.3825], ["Ga", 0.5, 0.0, 0.3825], ["Ga", 0.6667, 0.3333, 0.3825], ["Ga", 0.8333, 0.6667, 0.3825], ["Ga", 0.8333, 0.1667, 0.3825], ["N", 0.1667, 0.6667, 0.3687], ["N", 0.3333, 1.0, 0.3687], ["N", 0.1667, 0.1667, 0.3687], ["N", 0.3333, 0.5, 0.3687], ["N", 0.5, 0.8333, 0.3687], ["N", 0.5, 0.3333, 0.3687], ["N", 0.6667, 0.6667, 0.3687], ["N", 0.8333, 1.0, 0.3687], ["N", 0.6667, 0.1667, 0.3687], ["N", 0.8333, 0.5, 0.3687], ["N", 0.0, 0.8333, 0.3687], ["N", 1.0, 0.3333, 0.3687], ["H", 0.3333, 1.0, 0.3466], ["H", 0.1667, 0.1667, 0.3466], ["H", 0.3333, 0.5, 0.3466], ["H", 0.5, 0.8333, 0.3466], ["H", 0.6667, 0.6667, 0.3466], ["H", 0.6667, 0.1667, 0.3466], ["H", 0.8333, 0.5, 0.3466], ["H", 0.0, 0.8333, 0.3466], ["H", 1.0, 0.3333, 0.3466], ["Ga", 0.9935, 0.4942, 0.0024], ["Ga", 0.1667, 0.8327, 0.0013], ["Ga", 0.0015, 0.9976, 0.0007], ["Ga", 0.1606, 0.3304, 0.9986], ["Ga", 0.3303, 0.6637, 0.9973], ["Ga", 0.3315, 0.16, 0.0013], ["Ga", 0.5011, 0.499, 0.9992], ["Ga", 0.6645, 0.8293, 0.0004], ["Ga", 0.499, 0.994, 0.9991], ["Ga", 0.6634, 0.3289, 0.9987], ["Ga", 0.838, 0.6668, 0.9986], ["Ga", 0.828, 0.1614, 0.0009], ["N", 0.1651, 0.6625, 0.0136], ["N", 0.3352, 0.9969, 0.0146], ["N", 0.1671, 0.1678, 0.0137], ["N", 0.3312, 0.4974, 0.0119], ["N", 0.4964, 0.8271, 0.0134], ["N", 0.4983, 0.3313, 0.0132], ["N", 0.6673, 0.6634, 0.0133], ["N", 0.8324, 0.9961, 0.0139], ["N", 0.6623, 0.1628, 0.014], ["N", 0.8271, 0.4962, 0.014], ["N", 0.0003, 0.8319, 0.0147], ["N", 0.9972, 0.328, 0.0142], ["Ga", 0.1674, 0.6665, 0.0559], ["Ga", 0.3341, 0.9996, 0.0564], ["Ga", 0.1667, 0.1673, 0.056], ["Ga", 0.3331, 0.5, 0.0551], ["Ga", 0.4991, 0.8325, 0.0557], ["Ga", 0.5004, 0.3335, 0.0557], ["Ga", 0.6671, 0.6662, 0.0556], ["Ga", 0.8332, 0.9994, 0.0561], ["Ga", 0.6656, 0.1663, 0.0559], ["Ga", 0.8316, 0.4997, 0.056], ["Ga", 0.9996, 0.8328, 0.0564], ["Ga", 0.0, 0.3323, 0.0563], ["N", 0.0, 0.5, 0.0701], ["N", 0.1667, 0.8333, 0.0701], ["N", 0.0, 0.0, 0.0701], ["N", 0.1667, 0.3333, 0.0701], ["N", 0.3333, 0.6667, 0.0701], ["N", 0.3333, 0.1667, 0.0701], ["N", 0.5, 0.5, 0.0701], ["N", 0.6667, 0.8333, 0.0701], ["N", 0.5, 0.0, 0.0701], ["N", 0.6667, 0.3333, 0.0701], ["N", 0.8333, 0.6667, 0.0701], ["N", 0.8333, 0.1667, 0.0701], ["Ga", 0.0, 0.5, 0.1125], ["Ga", 0.1667, 0.8333, 0.1125], ["Ga", 0.0, 0.0, 0.1125], ["Ga", 0.1667, 0.3333, 0.1125], ["Ga", 0.3333, 0.6667, 0.1125], ["Ga", 0.3333, 0.1667, 0.1125], ["Ga", 0.5, 0.5, 0.1125], ["Ga", 0.6667, 0.8333, 0.1125], ["Ga", 0.5, 0.0, 0.1125], ["Ga", 0.6667, 0.3333, 0.1125], ["Ga", 0.8333, 0.6667, 0.1125], ["Ga", 0.8333, 0.1667, 0.1125], ["N", 0.1667, 0.6667, 0.1263], ["N", 0.3333, 1.0, 0.1263], ["N", 0.1667, 0.1667, 0.1263], ["N", 0.3333, 0.5, 0.1263], ["N", 0.5, 0.8333, 0.1263], ["N", 0.5, 0.3333, 0.1263], ["N", 0.6667, 0.6667, 0.1263], ["N", 0.8333, 1.0, 0.1263], ["N", 0.6667, 0.1667, 0.1263], ["N", 0.8333, 0.5, 0.1263], ["N", 0.0, 0.8333, 0.1263], ["N", 1.0, 0.3333, 0.1263], ["Ga", 0.1667, 0.6667, 0.1687], ["Ga", 0.3333, 1.0, 0.1687], ["Ga", 0.1667, 0.1667, 0.1687], ["Ga", 0.3333, 0.5, 0.1687], ["Ga", 0.5, 0.8333, 0.1687], ["Ga", 0.5, 0.3333, 0.1687], ["Ga", 0.6667, 0.6667, 0.1687], ["Ga", 0.8333, 1.0, 0.1687], ["Ga", 0.6667, 0.1667, 0.1687], ["Ga", 0.8333, 0.5, 0.1687], ["Ga", 0.0, 0.8333, 0.1687], ["Ga", 1.0, 0.3333, 0.1687], ["N", 0.0, 0.5, 0.1825], ["N", 0.1667, 0.8333, 0.1825], ["N", 0.0, 0.0, 0.1825], ["N", 0.1667, 0.3333, 0.1825], ["N", 0.3333, 0.6667, 0.1825], ["N", 0.3333, 0.1667, 0.1825], ["N", 0.5, 0.5, 0.1825], ["N", 0.6667, 0.8333, 0.1825], ["N", 0.5, 0.0, 0.1825], ["N", 0.6667, 0.3333, 0.1825], ["N", 0.8333, 0.6667, 0.1825], ["N", 0.8333, 0.1667, 0.1825], ["Ga", 0.0, 0.5, 0.2249], ["Ga", 0.1667, 0.8333, 0.2249], ["Ga", 0.0, 0.0, 0.2249], ["Ga", 0.1667, 0.3333, 0.2249], ["Ga", 0.3333, 0.6667, 0.2249], ["Ga", 0.3333, 0.1667, 0.2249], ["Ga", 0.5, 0.5, 0.2249], ["Ga", 0.6667, 0.8333, 0.2249], ["Ga", 0.5, 0.0, 0.2249], ["Ga", 0.6667, 0.3333, 0.2249], ["Ga", 0.8333, 0.6667, 0.2249], ["Ga", 0.8333, 0.1667, 0.2249], ["N", 0.1667, 0.6667, 0.2388], ["N", 0.3333, 1.0, 0.2388], ["N", 0.1667, 0.1667, 0.2388], ["N", 0.3333, 0.5, 0.2388], ["N", 0.5, 0.8333, 0.2388], ["N", 0.5, 0.3333, 0.2388], ["N", 0.6667, 0.6667, 0.2388], ["N", 0.8333, 1.0, 0.2388], ["N", 0.6667, 0.1667, 0.2388], ["N", 0.8333, 0.5, 0.2388], ["N", 0.0, 0.8333, 0.2388], ["N", 1.0, 0.3333, 0.2388], ["H", 0.3333, 1.0, 0.2608], ["H", 0.1667, 0.1667, 0.2608], ["H", 0.3333, 0.5, 0.2608], ["H", 0.5, 0.8333, 0.2608], ["H", 0.6667, 0.6667, 0.2608], ["H", 0.6667, 0.1667, 0.2608], ["H", 0.8333, 0.5, 0.2608], ["H", 0.0, 0.8333, 0.2608], ["H", 1.0, 0.3333, 0.2608], ["Ho", 0.5167, 0.7448, 0.7188], ["O", 0.8482, 0.2074, 0.645], ["O", 0.0131, 0.0039, 0.961], ["O", 0.1637, 0.869, 0.6484], ["O", 0.1263, 0.1494, 0.8364], ["Ho", 0.2967, 0.1453, 0.7403], ["Ho", 0.3004, 0.1367, 0.8582], ["O", 0.9768, 0.4807, 0.9631], ["O", 0.1086, 0.4481, 0.7667], ["O", 0.7365, 0.0615, 0.8613], ["O", 0.6837, 0.8442, 0.9061], ["O", 0.3211, 0.8312, 0.7812], ["Ho", 0.6437, 0.0939, 0.742], ["O", 0.3289, 0.1452, 0.9611], ["O", 0.4046, 0.6905, 0.8856], ["Ho", 0.4948, 0.8179, 0.9293], ["Ho", 0.7291, 0.0151, 0.669], ["O", 0.8392, 0.5496, 0.8452], ["O", 0.4555, 0.8645, 0.8349], ["O", 0.6184, 0.4919, 0.792], ["O", 0.9906, 0.966, 0.9006], ["O", 0.5406, 0.525, 0.6492], ["Ho", 0.8508, 0.003, 0.9363], ["Ho", 0.6333, 0.4181, 0.7361], ["O", 0.9279, 0.1927, 0.9099], ["Ho", 0.4632, 0.0925, 0.6777], ["O", 0.0186, 0.5238, 0.6493], ["Ho", 0.9876, 0.4701, 0.8577], ["O", 0.3185, 0.6663, 0.9566], ["O", 0.9245, 0.6329, 0.7645], ["O", 0.4151, 0.6144, 0.7598], ["Ho", 0.2936, 0.4791, 0.8626], ["Ho", 0.0703, 0.3134, 0.8058], ["Ho", 0.3754, 0.3591, 0.6756], ["O", 0.1738, 0.2187, 0.7765], ["Ho", 0.3369, 0.3197, 0.9382], ["O", 0.162, 0.3284, 0.9572], ["Ho", 0.9376, 0.7795, 0.8715], ["O", 0.1187, 0.7776, 0.9016], ["O", 0.0661, 0.3305, 0.8551], ["Ga", 0.5774, 0.6178, 0.7732], ["O", 0.537, 0.9801, 0.6466], ["Ga", 0.0963, 0.3453, 0.92], ["O", 0.4569, 0.0924, 0.7554], ["O", 0.4355, 0.3788, 0.8525], ["Ga", 0.6135, 0.1136, 0.8732], ["O", 0.4943, 0.2846, 0.7027], ["O", 0.2649, 0.9958, 0.7033], ["Ho", 0.9743, 0.4864, 0.7389], ["Ga", 0.723, 0.9224, 0.7828], ["Ho", 0.3878, 0.3387, 0.8021], ["O", 0.1981, 0.2175, 0.7067], ["Ho", 0.1009, 0.999, 0.8027], ["O", 0.6242, 0.2862, 0.647], ["Ho", 0.1274, 0.6521, 0.9388], ["O", 0.3173, 0.1634, 0.6501], ["O", 0.842, 0.8807, 0.8494], ["O", 0.496, 0.978, 0.9591], ["O", 0.8546, 0.6636, 0.6462], ["O", 0.6795, 0.2745, 0.8977], ["Ho", 0.8148, 0.4829, 0.7977], ["O", 0.2423, 0.3509, 0.9007], ["Ho", 0.6287, 0.8364, 0.8591], ["Ho", 0.1561, 0.4837, 0.6786], ["Ho", 0.2725, 0.8551, 0.7372], ["O", 0.9179, 0.3811, 0.8153], ["Ho", 0.8331, 0.32, 0.9352], ["O", 0.5064, 0.4974, 0.958], ["Ho", 0.8087, 0.349, 0.673], ["O", 0.8893, 0.9216, 0.7831], ["O", 0.6832, 0.1522, 0.6954], ["O", 0.4647, 0.9066, 0.7143], ["Ho", 0.6417, 0.4203, 0.8677], ["O", 0.3476, 0.5229, 0.7013], ["O", 0.1695, 0.8357, 0.962], ["O", 0.1327, 0.9386, 0.7573], ["O", 0.6699, 0.6431, 0.7363], ["O", 0.6931, 0.9162, 0.7427], ["O", 0.8511, 0.6789, 0.9592], ["Ho", 0.7234, 0.6572, 0.6795], ["O", 0.0402, 0.4702, 0.9072], ["Ho", 0.9097, 0.8063, 0.7461], ["O", 0.943, 0.9988, 0.6479], ["Ho", 0.2469, 0.4004, 0.7423], ["O", 0.7296, 0.6027, 0.8933], ["Ho", 0.2903, 0.8098, 0.8677], ["O", 0.4244, 0.3693, 0.7538], ["O", 0.6625, 0.8245, 0.9603], ["Ho", 0.687, 0.659, 0.9351], ["O", 0.2923, 0.4628, 0.8145], ["O", 0.479, 0.975, 0.8982], ["O", 0.2088, 0.3686, 0.6478], ["O", 0.6482, 0.7995, 0.6807], ["O", 0.3335, 0.1262, 0.8079], ["Ho", 0.9538, 0.0995, 0.868], ["Ho", 0.1146, 0.0303, 0.6769], ["O", 0.1577, 0.9058, 0.8468], ["Ho", 0.4928, 0.1333, 0.9332], ["O", 0.3294, 0.1451, 0.9061], ["Ho", 0.3525, 0.6835, 0.8024], ["O", 0.8178, 0.1533, 0.9614], ["O", 0.6527, 0.3061, 0.9585], ["O", 0.6717, 0.0548, 0.789], ["O", 0.5953, 0.7512, 0.8018], ["O", 0.9472, 0.8274, 0.6987], ["O", 0.1428, 0.6561, 0.7101], ["O", 0.8137, 0.5197, 0.7015], ["Ho", 0.1425, 0.965, 0.9313], ["O", 0.9837, 0.3606, 0.7038], ["Ho", 0.0285, 0.7041, 0.6768], ["Ho", 0.4674, 0.029, 0.8034], ["O", 0.1935, 0.6167, 0.8438], ["O", 0.7569, 0.3379, 0.7561], ["O", 0.5238, 0.1694, 0.8477]]}, "definitions": "The barrier for holes is the channel's valence edge less the insulator's, and that for electrons is the insulator's conduction edge less the channel's. By our own rule, the glass's valence edge passes over one filled level for every 20 anions, which in oxides usually puts it 0.2 to 0.7 eV under the highest, and with nitrogen can put it further. Its conduction edge passes over up to as many empty levels that are spread over fewer than ten atoms.", "run_times": ["r²SCAN and HSE06 on the channel's crystal in our DFT code (4 atoms): 11 s on 16 vCPUs (Intel Xeon).", "melt, quench and vibrations of the glass with PET-MAD, 6 runs (100 atoms): 1,534 to 1,810 s each on 4 vCPUs (AMD EPYC).", "r²SCAN relaxation of the glass in our DFT code, 6 runs (100 atoms): 187 to 495 s each on 16 vCPUs (AMD EPYC, Intel Xeon).", "levels of the glass in our DFT code, once with HSE06 and twice with dielectric-dependent PBE0, 6 runs (100 atoms): 275 to 605 s each on 16 vCPUs (AMD EPYC, Intel Xeon).", "melt and quench of the insulator on the channel with PET-MAD, 10 runs (282 atoms): 1,036 to 2,032 s each on 16 vCPUs (AMD EPYC, Intel Xeon).", "r²SCAN relaxation of the stack in our DFT code, 10 runs (372 atoms): 515 to 974 s each on 16 vCPUs (Intel Xeon)."]}